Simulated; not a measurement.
{"formula": "Li3Pu3VS8", "space_group": "R-3m", "property": "band gap", "method": {"name": "HSE06, without phonons or spin–orbit coupling", "program": "dft"}, "notes": ["HSE06 exaggerates a metal's splitting of the spins, and can make a half-metal of one that really has no such gap, or no moments.", "The calculation keeps the crystal's symmetry, so it could miss a gap that needs orbitals or charges to order, or atoms to pair.", "The remaining notes are on the crystal's structure and ground state.", "A partly filled 5f shell has several states in r²SCAN, and a calculation can end in one that is up to 0.1 eV per atom above the lowest, with another gap and another ranking of the magnetic orders.", "r²SCAN puts the filled 5f levels of plutonium too high and the empty ones too low, which can close a gap, and then makes its magnetic order unreliable.", "Without a U, r²SCAN can turn an insulating sulfide or selenide with moments into a metal, as r²SCAN did GaV₄S₈ in our tests, though most such metals had no gap in HSE06 either.", "r²SCAN can give a metal moments that are too large, or that the real one lacks, and can choose the wrong order."], "caution": "Some of these results are doubtful; see the notes after them.", "values": {"band_gap_eV": 0.0, "gap_of_one_spin_eV": 3.11}, "structure": {"cell": {"a": 7.807, "c": 18.238}, "sites": [["Li", "9d", 0.5, 0, 0.5], ["Pu", "9e", 0.5, 0, 0], ["V", "3a", 0, 0, 0], ["S", "6c", 0, 0, 0.2475], ["S", "18h", 0.1523, 0.8477, 0.0773]], "relaxed_in": "r²SCAN", "starting_structure": "a calculated one from the Alexandria database"}, "ground_state": {"method": "r²SCAN", "program": "dft", "energy_above_hull_meV_per_atom": 29, "band_gap_eV": 0.0, "band_gap_with_spin_orbit_eV": 0.0, "magnetic_order": "ferromagnetic", "kind_of_order_is_decided_in_this_method": false}, "notes_on_the_results": {"notes": ["It is a half-metal in HSE06: the minority spin has a gap of 3.11 eV, with the Fermi level about 1.0 eV above the gap's lower edge.", "In r²SCAN it is a half-metal too.", "The remaining notes are on the crystal's structure and ground state.", "The ground state's moments on plutonium are the spins alone, without the orbital moments that spin–orbit coupling brings. The real moments on plutonium, and their order, may be quite different, or they may vanish.", "The magnetic order is undecided, since the lowest states are too close to rank with confidence.", "The V ions lie on a symmetry axis and, by a rough count from the net moment, may have their d level partly filled, and no run started from a Jahn–Teller distortion that alternates from ion to ion. So r²SCAN could have missed a gap that needs such a distortion, or an order of the orbitals or charges.", "Spin–orbit coupling takes the ground state's density of states at the Fermi level from 0.49 to 0.61 per eV per atom."], "on_the_method": {"known_error": "In our tests HSE06 and r²SCAN disagreed on which magnets are half-metals, as on Co₂MnSi and Co₂FeSi, and we have no test of one spin's gap against measurement."}}, "run_times": {"this_property": ["HSE06 single point with band energies (15 atoms, 4×4×4 k-mesh, bands at 2 k-points, spin-polarised): 5.2 min on 16 vCPUs (Intel Xeon).", "HSE06 single point with band energies (15 atoms, 4×4×4 k-mesh, bands at 2 k-points, spin-polarised): 2.8 min on 32 vCPUs (Intel Xeon).", "PBEsol+U single point, 7 runs (15 atoms, 2×2×2 k-mesh, spin-polarised): 11 to 27 s each on 4 vCPUs (Intel Xeon), summing to 2.5 min.", "PBEsol+U search for the lowest filling of the orbitals (15 atoms, 2×2×2 k-mesh, spin-polarised, light settings): 54 s on 4 vCPUs (Intel Xeon).", "HSE06 single point with band energies, with its SCF unconverged, 4 runs (15 atoms, 4×4×4 k-mesh, bands at 2 k-points, spin-polarised): 78 s to 3.4 min each on 32 vCPUs (Intel Xeon), summing to 8.9 min.", "Together these used 7.9 vCPU-hours."]}}